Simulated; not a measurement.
{"subject": "Zn₂SnO₄ with Zr on 6.25% of the Zn sites (1.5×10²¹ cm⁻³)", "series": ["Dopants on 6.25% of the Zn sites of Zn₂SnO₄ (1.5×10²¹ cm⁻³)", "Zr on Zn in Zn₂SnO₄"], "host": {"name": "Zn₂SnO₄", "space_group": "P4_122", "conventional_vectors_ang": {"a": [6.133, 0.0, 0.0], "b": [0.0, 6.133, 0.0], "c": [0.0, 0.0, 8.615]}, "about": "Its lattice was relaxed beforehand in our DFT code, with r²SCAN. It's an inverse spinel with its octahedral Zn and Sn ordered.", "conduction_edge_at": "Γ", "valence_edge_at": "0.56 of the way from Γ to Z"}, "cell": {"about": "One neutral dopant in a periodic cell with the undoped lattice, so the dopants form an ordered array, all of them substitutional, with no pairs, clusters or compensating defects. It doesn't show whether so much can be dissolved, or how much of it would be active in a real sample. In particular, one neutral dopant can't form a negative DX centre by taking another's electron.", "formula": "Zn15Sn8O32Zr", "nearest_dopants_apart_ang": 8.7, "vectors_ang": [[6.133, 6.133, 0.0], [-6.133, 6.133, 0.0], [0.0, 6.133, 8.615]]}, "structure": {"method": "r²SCAN in VASP 6.6.1 (our patched build), on a k-mesh of 3×3×3, through Γ, with our own optimiser. PBEsol first relaxed 12 starts with no symmetry in a cell of 56 atoms: the dopant on each of the 2 distinct sites, and on the best one or two, with its neighbours moved out or in, with a bond broken in either of two ways, and shaken. r²SCAN then relaxed the lowest few there, each with the symmetry that it nearly had, and the best once more with no symmetry and a bond stretched. That search was repeated in a cell of 28 atoms, where free electrons cost more, and its best form, if new, was tried too. A form with less symmetry is taken only if it's lower by about 0.03 eV. In r²SCAN, a dopant whose valence differs from the replaced atom's began with a moment, and unless one is given lost it, or was lower without it. A hybrid's own relaxation, which wasn't run, might trap a carrier that this leaves free.", "known_error": "The search can miss a lower form for a dopant with two or more spare electrons. ", "site": "Zn 4a, beside 6 O", "point_group": "2", "keeps_the_site's_symmetry": true, "dopant's_move_ang": 0.09, "bonds_ang": ["O 2.025", "O 2.025", "O 2.094", "O 2.094", "O 2.201", "O 2.201"], "the_replaced_atom's_bonds_ang": ["O 2.049", "O 2.049", "O 2.109", "O 2.109", "O 2.211", "O 2.211"], "atoms_near_the_dopant_ang": ["Zr 0.000 0.000 0.000", "O -1.584 -1.262 0.022", "O 1.584 -1.262 -0.022", "O 0.044 0.265 -2.077", "O -0.044 0.265 2.077", "O 1.533 1.577 -0.082", "O -1.533 1.577 0.082", "Zn -1.486 -1.298 2.257", "Zn 1.486 -1.298 -2.257", "Sn 3.162 0.126 -0.018", "Sn -3.162 0.126 0.018", "Sn -1.466 1.802 2.197", "Sn 1.466 1.802 -2.197", "Zn -1.550 -2.919 -1.141", "Zn 1.550 -2.919 1.141", "O -0.088 -2.798 2.206", "O 0.088 -2.798 -2.206", "O -2.907 0.258 2.083", "O 2.907 0.258 -2.083", "Zn 1.610 0.269 3.253", "Zn -1.610 0.269 -3.253", "Zn -1.545 3.266 -1.097", "Zn 1.545 3.266 1.097", "O 3.220 0.281 2.059", "O -3.220 0.281 -2.059", "O -0.058 3.261 2.225", "O 0.058 3.261 -2.225"], "notes": ["Another site or form lies close, and the other methods might prefer it."]}, "lattice_strain": {"method": "r²SCAN in VASP 6.6.1 (our patched build): the doped cell's stress, less the undoped cell's and corrected for the plane waves' cutoff and the forces left on its atoms, over the host's stiffness. This is the strain that would free the cell, to first order, averaged over the dopant's orientations. It includes the free carriers' own effect. The bands below are at the undoped lattice, and the gap's further change is the undoped host's under this strain, in r²SCAN.", "known_error": "Against measured lattices, for 17 dopants in Si, Ge, diamond, GaAs, GaSb and two oxides, the median error in the strain over the dopants' density was 0.25 Å³, or 9%, with every sign right, which passed our check. In those oxides, Nb's in SrTiO₃ was 1% too large, and Sn's in In₂O₃ 37% too small. It has no layered host.", "mean_linear_strain_percent": 0.926, "by_axis_percent": {"across c": 0.91, "along c": 0.958}, "linear_strain_over_the_dopants'_density_ang3": 6.0, "gap's_further_change_eV": -0.116}, "bands": {"method": "Each method is a self-consistent run in VASP 6.6.1 (our patched build) on the structure above, with a Gaussian smearing of 0.08 eV and no spin–orbit coupling. Our own script unfolds its orbitals by projecting them on the host's Bloch states. A doped cell's band edge is where most of the weight of the host's edge state has gone, so the dopant's own states may lie in the gap beyond it. Where the dopant splits degenerate states, an edge or valley is the mean of those that fold onto one k-point of the cell. Changes are from the same cell with no dopant, and an edge's own shift is against the mean potential at the cores of the host's atoms beyond the dopant's neighbours. A share on an atom is that of the weight within all the atoms' spheres. Carriers count as free where over half of their orbital (or 35%, if that gives a whole number of them) lies on the host's few states nearest the edge, or nearly all on its nearest dozen, and the edge itself holds some. Two filled orbitals that share one such state evenly count as one. The plane waves reach 430 eV, with the PAW files O_GW, Sn_d, Zn_GW and Zr_sv. The undoped host's Fermi surface for that many carriers comes from fine k-meshes of its primitive cell, in the same method, at 0 K, and gives the rigid bands' values. The unfolded band's shift and slope at one pair of k-points then give the values with the dopant, and those with the same carriers in a uniform background in its place. Those points lie away from the array's Bragg planes, on HSE06's surface for the nearest of 0.5, 1, 2 or 3 carriers in the cell. An ordered array also slows an orbital just by mixing in the host's states that it folds nearby, as a random alloy wouldn't. So the slope is divided by that which the same mixture of up to 14 of the nearest would have in the rigid bands. The Fermi level and the edges keep the array's repulsion between those states, except among nearly level ones, whose mean is taken. The optical mass is ne²/ε₀ωp², with ωp unscreened, so a measured plasma edge lies lower by about √ε∞. It has no enhancement by phonons. None of these functionals has the carriers' dynamical screening, which narrows a real doped crystal's gap, and only the hybrid has part of their exchange. The absorption edge is the lowest vertical transition that the carriers don't block, whether or not it's allowed, with no excitons or band tails. The band that holds no carriers is taken to shift as its edge does. The array folds host states near the conduction edge onto each other, and the dopant's self-consistent potential mixes them. The scattering potential is the root-mean-square matrix element between those that first become nearly level, about 1.69 eV from the edge and 0.81 Å⁻¹ apart, times the cell's volume. Where a second band is nearly level at the same wavevector, the mean includes the element with it too, which may be zero by symmetry. In the Born approximation the rate of scattering between them goes as its square. It isn't a mobility, and says nothing of scattering between other states. It's left out where the dopant mixes them strongly with further levels. Levels are from the doped cell's valence edge, and their ranges are over the k-points that were run. The dopant's own are the states with over a quarter of their weight on it, within the energies that were looked at.", "known_error": "The masses missed our check against measured plasma energies: for 10 pairs of host and dopant, HSE06's median error was 32%, and the meta-GGAs' 19 to 34%. In HSE06, Mo in In₂O₃ got no mass, and counts as a miss. P in Ge was within 1%, Sn in In₂O₃ about 10% too light, C in GaAs 45% too heavy, and Nb in SrTiO₃ 65% too light. Two labs' masses for Al in ZnO themselves differ by a factor of 1.8. The rise of the absorption edge, or of the Fermi level over the valence edge, missed our check: for 10 donors in oxides and GaN, HSE06's was always above the measured one, by a median of 0.24 eV, or 82%, and the meta-GGAs' by 0.23 to 0.29 eV. It had the right order in 39 of the 41 pairs of one lab's samples that differ by over 0.05 eV. The gap's narrowing by carriers missed our check: for Si in β-Ga₂O₃ and Zn in GaAs, HSE06 gave only about 12% of that inferred from measurements, and the meta-GGAs about 5%. In our tests on F in ZnO and Al in Si, a cutoff of 620 eV with finer grids moved the meta-GGAs' change of gap, Fermi level and mass by at most 1%. For Al in 54 atoms of Si, a finer k-mesh moved HSE06's by 3%, 1% and under 1%. The array's shape matters. For 147 dopants in two shapes of cell, scaled to one concentration, r²SCAN's change of gap differed by a median of 0.012 eV (28% of it), and for one in ten by over 0.04 eV, or more than its own size. Between two shapes of cell, for 120 donors and acceptors in r²SCAN, the dopant's effect on the Fermi level differed by a median of 0.006 eV (2% of its depth), and for one in ten by over 0.04 eV (9%). Its effect on the mass differed by under 4% of the mass for nine in ten. ", "HSE06, a screened hybrid": {"k_mesh": "2×2×2, shifted off Γ", "spin": "It was run without spin.", "outcome": "Each dopant gives 2 free electrons to the host's conduction band, or 3.1×10²¹ cm⁻³.", "undoped_gap_eV": 3.226, "gap_change_eV": -0.207, "conduction_edge": {"shift_eV": -0.308, "weight_kept_percent": 97, "on_the_dopant_percent": 1.0}, "valence_edge": {"shift_eV": -0.102, "weight_kept_percent": 84, "on_the_dopant_percent": 0.2, "split_between": [{"shift_eV": -0.434, "weight_percent": 9}, {"shift_eV": -0.098, "weight_percent": 47}, {"shift_eV": 0.023, "weight_percent": 26}]}, "free_electrons": {"with_the_dopant": {"fermi_level_above_the_conduction_edge_eV": 1.952, "fermi_level_above_the_valence_edge_eV": 4.971, "absorption_edge's_rise_eV": 1.741, "optical_mass_in_electron_masses": 0.582, "unscreened_plasma_energy_eV": 2.7}, "undoped_in_a_uniform_background": {"gap_change_eV": -0.282, "fermi_level_above_the_conduction_edge_eV": 2.069, "absorption_edge's_rise_eV": 1.784, "optical_mass_in_electron_masses": 0.53, "unscreened_plasma_energy_eV": 2.83}, "undoped_with_rigid_bands": {"fermi_level_above_the_conduction_edge_eV": 1.938, "absorption_edge's_rise_eV": 1.935, "optical_mass_in_electron_masses": 0.56, "optical_mass_by_axis": {"across c": 0.571, "along c": 0.54}, "unscreened_plasma_energy_eV": 2.76, "states_at_the_fermi_level_per_eV_cm3": 3.4e+21}}, "band_at_the_fermi_surface": {"slope_over_the_undoped_band's": 0.96, "with_only_the_seven_nearest_put_down_to_the_array": 0.96, "with_the_array's_own_slowing": 0.94, "weight_kept_percent": 93, "on_the_dopant_percent": 2.9, "mostly_in_its_shell": "d", "on_the_replaced_atom_when_undoped_percent": 0.8}, "scattering_potential_for_electrons_eV_ang3": 36.0, "dopant's_own_levels": [{"shell": "d", "lies": "in the conduction band", "mean_eV": 6.17, "range_eV": [5.94, 6.37], "filled_percent": 0, "on_the_dopant_percent": 58}], "energies_looked_at_eV": [-1.1, 6.5]}, "r²SCAN, a meta-GGA": {"k_mesh": "4×4×4, shifted off Γ", "spin": "It was run without spin.", "outcome": "Each dopant gives 2 free electrons to the host's conduction band, or 3.1×10²¹ cm⁻³.", "undoped_gap_eV": 2.006, "gap_change_eV": 0.023, "conduction_edge": {"shift_eV": -0.076, "weight_kept_percent": 97, "on_the_dopant_percent": 1.0}, "valence_edge": {"shift_eV": -0.099, "weight_kept_percent": 84, "on_the_dopant_percent": 0.2, "split_between": [{"shift_eV": -0.436, "weight_percent": 10}, {"shift_eV": -0.101, "weight_percent": 42}, {"shift_eV": 0.044, "weight_percent": 27}]}, "free_electrons": {"with_the_dopant": {"fermi_level_above_the_conduction_edge_eV": 1.814, "fermi_level_above_the_valence_edge_eV": 3.842, "absorption_edge's_rise_eV": 1.829, "optical_mass_in_electron_masses": 0.65, "unscreened_plasma_energy_eV": 2.56}, "undoped_in_a_uniform_background": {"gap_change_eV": -0.042, "fermi_level_above_the_conduction_edge_eV": 1.934, "absorption_edge's_rise_eV": 1.884, "optical_mass_in_electron_masses": 0.579, "unscreened_plasma_energy_eV": 2.71}, "undoped_with_rigid_bands": {"fermi_level_above_the_conduction_edge_eV": 1.912, "absorption_edge's_rise_eV": 1.904, "optical_mass_in_electron_masses": 0.584, "optical_mass_by_axis": {"across c": 0.594, "along c": 0.564}, "unscreened_plasma_energy_eV": 2.7, "states_at_the_fermi_level_per_eV_cm3": 3.6e+21}, "rigid_bands'_change_with_spin_orbit_coupling": {"fermi_level's_depth_eV": -0.001, "optical_mass_percent": 0}}, "band_at_the_fermi_surface": {"slope_over_the_undoped_band's": 0.9, "with_only_the_seven_nearest_put_down_to_the_array": 0.89, "with_the_array's_own_slowing": 0.88, "weight_kept_percent": 91, "on_the_dopant_percent": 4.2, "mostly_in_its_shell": "d", "on_the_replaced_atom_when_undoped_percent": 0.8}, "scattering_potential_for_electrons_eV_ang3": 26.0, "dopant's_own_levels": [{"shell": "d", "lies": "in the conduction band", "mean_eV": 4.72, "range_eV": [4.25, 5.06], "filled_percent": 0, "on_the_dopant_percent": 57}], "energies_looked_at_eV": [-1.0, 5.5]}, "TASK, a meta-GGA made for band gaps": {"k_mesh": "4×4×4, shifted off Γ", "spin": "It was run without spin.", "outcome": "Each dopant gives 2 free electrons to the host's conduction band, or 3.1×10²¹ cm⁻³.", "undoped_gap_eV": 2.892, "gap_change_eV": -0.049, "conduction_edge": {"shift_eV": -0.157, "weight_kept_percent": 97, "on_the_dopant_percent": 1.0}, "valence_edge": {"shift_eV": -0.109, "weight_kept_percent": 84, "on_the_dopant_percent": 0.2, "split_between": [{"shift_eV": -0.433, "weight_percent": 10}, {"shift_eV": -0.117, "weight_percent": 45}, {"shift_eV": 0.032, "weight_percent": 28}]}, "free_electrons": {"with_the_dopant": {"fermi_level_above_the_conduction_edge_eV": 1.706, "fermi_level_above_the_valence_edge_eV": 4.549, "absorption_edge's_rise_eV": 1.647, "optical_mass_in_electron_masses": 0.694, "unscreened_plasma_energy_eV": 2.48}, "undoped_in_a_uniform_background": {"gap_change_eV": -0.104, "fermi_level_above_the_conduction_edge_eV": 1.841, "absorption_edge's_rise_eV": 1.726, "optical_mass_in_electron_masses": 0.6, "unscreened_plasma_energy_eV": 2.66}, "undoped_with_rigid_bands": {"fermi_level_above_the_conduction_edge_eV": 1.801, "absorption_edge's_rise_eV": 1.791, "optical_mass_in_electron_masses": 0.612, "optical_mass_by_axis": {"across c": 0.628, "along c": 0.583}, "unscreened_plasma_energy_eV": 2.64, "states_at_the_fermi_level_per_eV_cm3": 3.8e+21}}, "band_at_the_fermi_surface": {"slope_over_the_undoped_band's": 0.88, "with_only_the_seven_nearest_put_down_to_the_array": 0.86, "with_the_array's_own_slowing": 0.84, "weight_kept_percent": 86, "on_the_dopant_percent": 6.3, "mostly_in_its_shell": "d", "on_the_replaced_atom_when_undoped_percent": 0.7}, "scattering_potential_for_electrons_eV_ang3": 33.0, "dopant's_own_levels": [{"shell": "d", "lies": "in the conduction band", "mean_eV": 4.88, "range_eV": [4.52, 4.99], "filled_percent": 1, "on_the_dopant_percent": 50}, {"shell": "d", "lies": "in the conduction band", "mean_eV": 5.31, "range_eV": [4.94, 5.72], "filled_percent": 0, "on_the_dopant_percent": 56}], "energies_looked_at_eV": [-1.0, 6.3]}, "LAK, a meta-GGA made for gaps and bonding": {"k_mesh": "4×4×4, shifted off Γ", "spin": "It was run without spin.", "outcome": "Each dopant gives 2 free electrons to the host's conduction band, or 3.1×10²¹ cm⁻³.", "undoped_gap_eV": 2.263, "gap_change_eV": 0.035, "conduction_edge": {"shift_eV": -0.061, "weight_kept_percent": 97, "on_the_dopant_percent": 1.0}, "valence_edge": {"shift_eV": -0.096, "weight_kept_percent": 84, "on_the_dopant_percent": 0.2, "split_between": [{"shift_eV": -0.428, "weight_percent": 10}, {"shift_eV": -0.102, "weight_percent": 45}, {"shift_eV": 0.048, "weight_percent": 27}]}, "free_electrons": {"with_the_dopant": {"fermi_level_above_the_conduction_edge_eV": 1.798, "fermi_level_above_the_valence_edge_eV": 4.096, "absorption_edge's_rise_eV": 1.827, "optical_mass_in_electron_masses": 0.644, "unscreened_plasma_energy_eV": 2.57}, "undoped_in_a_uniform_background": {"gap_change_eV": -0.019, "fermi_level_above_the_conduction_edge_eV": 1.916, "absorption_edge's_rise_eV": 1.891, "optical_mass_in_electron_masses": 0.563, "unscreened_plasma_energy_eV": 2.75}, "undoped_with_rigid_bands": {"fermi_level_above_the_conduction_edge_eV": 1.902, "absorption_edge's_rise_eV": 1.896, "optical_mass_in_electron_masses": 0.568, "optical_mass_by_axis": {"across c": 0.577, "along c": 0.55}, "unscreened_plasma_energy_eV": 2.74, "states_at_the_fermi_level_per_eV_cm3": 3.5e+21}}, "band_at_the_fermi_surface": {"slope_over_the_undoped_band's": 0.88, "with_only_the_seven_nearest_put_down_to_the_array": 0.88, "with_the_array's_own_slowing": 0.87, "weight_kept_percent": 89, "on_the_dopant_percent": 5.6, "mostly_in_its_shell": "d", "on_the_replaced_atom_when_undoped_percent": 0.9}, "scattering_potential_for_electrons_eV_ang3": 26.0, "dopant's_own_levels": [{"shell": "d", "lies": "in the conduction band", "mean_eV": 4.46, "range_eV": [4.13, 4.56], "filled_percent": 0, "on_the_dopant_percent": 54}, {"shell": "d", "lies": "in the conduction band", "mean_eV": 4.85, "range_eV": [4.5, 5.25], "filled_percent": 0, "on_the_dopant_percent": 59}], "energies_looked_at_eV": [-1.0, 5.8]}, "agreement": "The methods agree on the number of free carriers. At the undoped lattice the gap narrows in HSE06 and TASK, and widens in r²SCAN and LAK. Against the rigid bands', the optical mass changes by no more than 8% in HSE06, and rises in r²SCAN, TASK and LAK. That difference may be due to the correction for the array, rather than to the functionals."}, "repeat_in_a_second_code": {"method": "This case was drawn to be run in PBEsol in both VASP and Quantum ESPRESSO 7.5 (PseudoDojo's norm-conserving potentials, at 90 Ry), on the same structure and k-points. That tests the programs and potentials, and not the functional or our unfolding, since both take VASP's weights. Nor are these strains predictions, as the atoms aren't at rest in PBEsol.", "gap_change_eV": {"VASP": 0.047, "Quantum ESPRESSO": 0.046, "difference_percent": -2}, "conduction_band's_slope_over_the_undoped_one's": {"VASP": 0.905, "Quantum ESPRESSO": 0.905, "difference_percent": 0}, "scattering_potential_for_electrons_eV_ang3": {"VASP": 25, "Quantum ESPRESSO": 25, "difference_percent": 0}, "linear_strain_over_the_dopants'_density_ang3": {"VASP": 5.38, "Quantum ESPRESSO": 5.29, "difference_percent": -2}}, "run_times": ["PBEsol bands of the doped cell in Quantum ESPRESSO (56 atoms): 834 s on 32 vCPUs (AMD EPYC).", "PBEsol bands of the undoped cell in Quantum ESPRESSO (56 atoms): 1,073 s on 32 vCPUs (Intel Xeon)."]}